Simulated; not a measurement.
{"formula": "Sc2Ir2Zn", "space_group": "Immm", "property": "electric field gradients and quadrupole couplings", "method": {"name": "r²SCAN", "program": "dft", "known_error": "These runs use's own PAW data, which differ from the ground state's."}, "notes": ["The gradients are for atoms at rest. Vzz is the tensor's principal value of largest size. A coupling is the size of eQVzz/h, for the isotope's tabulated quadrupole moment Q (Stone, IAEA, INDC(NDS)-0833, 2021).", "Spin–orbit coupling is left out, which can move the gradients at and beside Ir. In our tests it moved some heavy elements' by next to nothing, and Bi's in Bi₂Se₃ by over half."], "caution": "Some of these results are doubtful; see the notes after them.", "structure": {"cell": {"a": 4.06, "b": 5.662, "c": 7.614}, "sites": [["Sc", "4i", 0, 0, 0.2967], ["Ir", "4g", 0, 0.2699, 0], ["Zn", "2b", 0, 0.5, 0.5]], "relaxed_in": "r²SCAN", "starting_structure": "a calculated one from the Alexandria database"}, "values": {"sites": {"Sc": {"Vzz_1e21_V_per_m2": -3.75, "asymmetry": 0.08, "isotope": "45Sc", "quadrupole_coupling_size_MHz": 19.9, "highest_NQR_line_MHz": 4.27}, "Ir": {"Vzz_1e21_V_per_m2": -41.1, "asymmetry": 0.7, "Vzz_axis": "along b (towards a neighbouring Ir)", "isotope": "191Ir", "quadrupole_coupling_size_MHz": 810, "highest_NQR_line_MHz": 437}, "Zn": {"Vzz_1e21_V_per_m2": 11.7, "asymmetry": 0.54, "isotope": "67Zn", "quadrupole_coupling_size_MHz": 34.5, "highest_NQR_line_MHz": 9.84}}}, "ground_state": {"method": "r²SCAN", "program": "dft", "energy_above_hull_meV_per_atom": 82, "magnetic_order": "none"}, "notes_on_the_results": {"notes": ["By Löwdin's projections in the DFT code, Ir's d orbitals hold 8.29 electrons, and dxy + dx²−y² − (dxz + dyz)/2 − dz² is +0.14, with z along the axis of Vzz. These counts move charge from anions to cations, so they compare only between sites with like neighbours, and to about 0.03 electron. A positive imbalance makes Vzz more positive, but uneven p orbitals, which aren't counted, often outweigh it.", "The gradient at Ir is less sure than the known error says.", "At Sc and Zn, a coarser mesh of k-points may change the gradient by up to a quarter, or by 0.04 × 10²¹ V/m² where it is small."]}, "run_times": {"this_property": ["r²SCAN single point with electric field gradients (5 atoms, 4,800 k-points): 89 s on 4 vCPUs (Intel Xeon).", "r²SCAN single point with electric field gradients on a coarser k-mesh as a check (5 atoms, 2,304 k-points): 30 s on 4 vCPUs (Intel Xeon).", "r²SCAN single point (5 atoms, 1,152 k-points): 45 s on 4 vCPUs (Intel Xeon).", "Together these used 11 vCPU-minutes."]}}